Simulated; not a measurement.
{"formula": "Re", "space_group": "P6_3/mmc", "property": "electron–phonon coupling and superconductivity", "method": {"name": "Harmonic phonons and their coupling to the electrons by linear response in r²SCAN, without spin–orbit coupling, and then the isotropic Eliashberg equations, with an assumed μ* of 0.13, the conventional value (arXiv:cond-mat/9604124), which we take at the phonons' root mean square energy", "program": "dft", "known_error": "In our tests on 39 superconductors it gave 0.3 to 5.5 times the measured transition temperature, and typically 1.3 times, on 20 its λ was typically 1.5 times the value inferred from experiment, and a few metals that hardly superconduct, or don't, got transitions of up to 12 K."}, "notes": ["The mesh of phonons stands for a supercell 13 Å wide. The electrons' smearing of 0.4 eV, with which the phonons were calculated, can hide a weak charge-density wave.", "Spin–orbit coupling is left out, which may matter with Re.", "Our own script gets the gap at 0 K, which is Δ and not 2Δ, from the isotropic transition by Mitrović's fit, the coherence length from that gap, and the penetration depth from λ and the plasma energy, as means over directions for a crystal without defects."], "caution": "The crystal's structure or ground state is in some doubt; see the notes after the results.", "values": {"electron_phonon_coupling_lambda": 0.83, "three_lowest_branches_share_of_lambda_percent": 62, "most_strongly_coupled_share_of_the_zone_that_gives_half_of_lambda_percent": 31, "superconducting_temperature_K": 6.2, "superconducting_temperature_at_other_mu_star_K": {"0.10": 7.9, "0.16": 4.7}, "superconducting_temperature_anisotropic_K": 6.9, "superconducting_temperature_by_mcmillans_formula_K": 6.5, "superconducting_temperature_by_allen_and_dynes_formula_K": 6.7, "superconducting_gap_meV": 0.99, "gap_spread_percent": 62, "london_penetration_depth_nm": 35, "coherence_length_nm": 80, "sommerfeld_coefficient_with_phonon_enhancement_mJ_per_K2_per_mol_of_formula_units": 3.0, "states_of_both_spins_at_fermi_level_per_eV_per_atom": 0.7, "plasma_energy_eV": 7.7, "root_mean_square_fermi_speed_1e6_m_per_s": 0.69, "coupling_weighted_logarithmic_mean_phonon_energy_meV": 14, "coupling_weighted_root_mean_square_phonon_energy_meV": 16, "lambda_times_mean_square_phonon_energy_meV2": 200, "phonon_energy_below_which_half_of_lambda_lies_meV": 14, "highest_phonon_energy_meV": 25}, "measured": ["The measured resistivity is 19.3 μΩ cm, at 293 K (quoted by Wikipedia).", "The measured electron–phonon coupling is 0.46, by McMillan's formula (quoted by Shang et al., arXiv:1901.08633, 2019).", "The measured superconducting critical temperature is about 1.7 K (quoted by Pappas et al., Applied Physics Letters, 2018).", "A measured resistivity includes scattering by defects, and in a magnet by spins.", "The coupling isn't measured directly. It is fitted to a tunnelling spectrum, or worked out from the critical temperature with an assumed Coulomb repulsion.", "Measured: Sommerfeld coefficient 2.35 mJ/(K²·mol of atoms) (hcp).", "Measured: Sommerfeld coefficient 2.3 mJ/(K²·mol of atoms) (hex).", "Measured: electron–phonon coupling constant 0.46 (by McMillan's formula).", "Measured: electron–phonon coupling constant 0.46 (by McMillan's formula, McMillan formula from Tc and Debye temperature).", "Measured: superconducting temperature 1.7 K (bulk).", "Measured: superconducting temperature 1.699 K (hcp).", "Measured: superconducting temperature 1.7 K (hexagonal)."], "structure": {"cell": {"a": 2.758, "c": 4.462}, "sites": [["Re", "2c", "1/3", "2/3", 0.25]], "relaxed_in": "r²SCAN", "starting_structure": "a measured one from the Crystallography Open Database"}, "ground_state": {"method": "r²SCAN", "program": "dft", "energy_above_hull_meV_per_atom": 0, "magnetic_order": "none"}, "notes_on_the_results": {"notes": ["The anisotropic transition temperature is from equations that let the gap vary over the Fermi surface, and follow the density of states away from the Fermi level. At a quarter of that temperature, the middle 90% of the states at the Fermi level have gaps of 0.79 to 1.42 meV, a spread of 62% of their mean.", "With an eighth of the points on the mesh for the Fermi surface, λ comes out 2% higher, and the transition 0.3 K higher. The full mesh's density of states is within 3% of the converged one. The phonons' own mesh wasn't refined. The phonons were calculated directly at none of the wavevectors that would double the primitive cell, so an instability there could be missed.", "The remaining notes are on the crystal's structure and ground state.", "Learned potentials relaxed some other structures of this formula and put them higher, and DFT didn't calculate them, so one may still be lower."]}, "run_times": {"this_property": ["r²SCAN single point (2 atoms, 320 k-points): 1 s on 4 vCPUs (Intel Xeon).", "r²SCAN relaxation, 2 runs (2 atoms, 4 steps): 10 s (8,640 k-points) and 14 s (3,564 k-points) on 4 vCPUs (AMD EPYC).", "r²SCAN DFPT electron–phonon coupling with its ground state, Boltzmann resistivity and Eliashberg equations (2 atoms, 2,025 k-points, 75-point q-mesh, 38,400-point fine k- and q-mesh): 21 min on 16 vCPUs (AMD EPYC).", "Together these used 5.7 vCPU-hours."]}}